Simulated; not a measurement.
{"formula": "HgZnSe2", "space_group": "Pna2_1", "property": "point defect", "of": {"defect": "Li on Zn's site"}, "method": {"name": "r²SCAN+rVV10 supercell at one k-point, searched from several starting structures in PBEsol, corrected for its size, and set against HSE06's band edges", "program": "VASP 6.6.1, with our DFT code for the band edges and the permittivity, and pydefect 0.10.1 for the correction", "known_error": "Twenty-four acceptors' levels were 0.26 eV from measured ones on average, and mostly too deep; formation energies were 0.5 eV off for Schottky and Frenkel pairs, nearly all in halides, and a like calculation of neutral oxygen vacancies was 0.8 eV off."}, "notes": ["Charges from +1 to −1 were calculated, in a supercell of 48 atoms whose images lie 9.9 Å apart. There, at one mean-value k-point, away from Γ, VASP relaxed ten defect structures with PBEsol, and then, with r²SCAN+rVV10, the best at each charge that the defect held. A relaxation stops, often at its first step in the second functional, once it is predicted to gain under 4 meV more in the first or 8 meV in the second, and that gain is counted. One that runs out of steps may have up to 50 meV left. The size correction (after Kumagai and Oba) uses a static permittivity of 13.9 to 15.2 by axis.", "Only the nearest neighbours are listed, so longer bonds may be left out.", "The remaining notes are on the crystal's structure and ground state.", "Without spin–orbit coupling, a narrow gap in r²SCAN+rVV10 of a compound of Sb, Te, Hg or Tl can be too wide as well as too narrow."], "caution": "Some of these results are doubtful; see the notes after them.", "structure": {"cell": {"a": 7.162, "b": 8.323, "c": 6.83}, "sites": [["Hg", "4a", 0.0875, 0.1241, 0], ["Zn", "4a", 0.0788, 0.6255, 0.0027], ["Se", "4a", 0.0678, 0.6113, 0.6452], ["Se", "4a", 0.0963, 0.1387, 0.6113]], "relaxed_in": "r²SCAN+rVV10", "starting_structure": "a calculated one from the Alexandria database"}, "values": {"host_band_gap_eV": 1.07, "stable_charges": [0, -1], "transition_levels": [{"charges": "0/-1", "above_valence_band_eV": 0.05, "below_conduction_band_eV": 1.02, "kind": "shallow acceptor"}], "formation_energy_with_fermi_level_at_valence_band_top_eV": {"+1": 1.27, "0": 0.76, "-1": 0.81}, "formation_energy_with_fermi_level_in_mid_gap_eV": 0.28, "growth_for_these_energies": {"favours_the_defect": "most", "chemical_potentials_from_elements_at_0_K_eV": {"Li": -2.13, "Zn": -1.66}, "in_equilibrium_with": ["the phases into which the crystal would decompose, in its place", "elemental Se", "solid ZnSe from the Materials Project", "solid Li₂Se from the Materials Project"]}}, "ground_state": {"method": "r²SCAN+rVV10", "program": "our DFT code", "energy_above_hull_meV_per_atom": 20, "magnetic_order": "none"}, "notes_on_the_results": {"notes": ["Aligned by the mean electrostatic potential, HSE06's valence-band top lies 0.28 eV below r²SCAN+rVV10's, and its conduction-band bottom 0.28 eV above r²SCAN+rVV10's, whose gap is 0.51 eV with the supercell's settings. These values leave out spin–orbit coupling, which narrows the ground state's gap by 0.10 eV. Unless it is said below, a deep level stays put while those edges move, so its depth changes by that edge's shift.", "The level (0/−1) is shallow: no deeper state of its hole was found by a search that began in PBEsol, and a hydrogen-like model with a calculated band mass of 0.72 free-electron masses binds it by roughly 0.047 eV. No positive state was found to be stable in the gap (though the crossing (+1/−1) lies only 0.23 eV inside the valence band).", "At a charge of −1, it has 4 Se at 2.46 Å, where Zn had 4 Se at 2.44 Å.", "At a charge of +1 it or the atoms near it can rearrange, but the best such structure that was found misses being stable by 0.51 eV where it comes nearest: it has 4 Se at 2.36 to 2.58 Å, where Zn had 4 Se at 2.44 Å, and lies 0.7 Å off the site, and one Se atom has moved 1.1 Å towards the defect's site, and two Se have formed a bond of 2.46 Å.", "These energies put the crystal 20 meV per atom above its competing phases of other formulas, which is within the functional's error, so it is taken as level with them, which narrows the chemical potentials' range or fixes them.", "With the Fermi level less than 0.26 eV below the conduction-band bottom its energy is below zero, so it would form until it had pushed the Fermi level back.", "Another form of this crystal is 3 meV per atom lower, so this one may be unstable to a distortion that this supercell can't hold."]}, "run_times": {"this_property": ["Our DFT code, r²SCAN single point, 2 runs (16 atoms): 31 s (36 k-points) and 46 s (96 k-points) on 4 vCPUs (AMD EPYC).", "Our DFT code, r²SCAN single point with band energies (16 atoms, 72 k-points, bands at 93 k-points): 37 s on 16 vCPUs (AMD EPYC).", "Our DFT code, r²SCAN single point with band energies, 2 runs (16 atoms, bands at 4 k-points): 30 s (54 k-points) and 61 s (72 k-points) on 4 vCPUs (AMD EPYC).", "Our DFT code, HSE06 single point (16 atoms, 54 k-points): 2.6 min on 32 vCPUs (AMD EPYC).", "Our DFT code, r²SCAN DFPT Γ-point phonons, permittivity and Born charges with their ground state (16 atoms, 96 k-points, further k-points of its own for the field's response): 5.2 min on 16 vCPUs (AMD EPYC).", "pydefect, finite-size charge corrections, 9 runs: 2 s each on 4 vCPUs, summing to 18 s.", "Its runs, timed or not, include those on the perfect crystal, and any on an element, but not those behind its hull of competing phases."]}}